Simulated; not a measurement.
{"formula": "Si3N4", "crystal": "β-Si3N4", "space_group": "P6_3/m", "property": "how much a point defect lowers the lattice thermal conductivity", "of": {"defect": "Sn on Si's site", "site": "6h (0.1754, 0.406, 0.25)", "charge": 0, "unpaired_electrons": 0, "guest's_distance_from_that_site_in_r²SCAN_Å": 0.09, "masses_amu": {"Sn": 118.7, "Si": 28.1}, "1e20_per_cm3_as_percent_of_the_atoms": 0.1}, "series": ["Defects on Si's site in β-Si3N4, at a charge of 0, as scatterers of heat", "Sn on Si's site in β-Si3N4, at each charge, as a scatterer of heat", "Sn on Si's site in different crystals, at a charge of 0, as a scatterer of heat"], "method": {"programs": "VASP 6.6.1 for the forces, phono3py 4.13 for three-phonon scattering and the Boltzmann equation, FourPhonon 1.3 for four-phonon scattering, and our own scripts for the sum over the three lowest branches, isotope scattering (by Tamura's formula), relaxations, force constants and T-matrix", "steps": ["The defect's spin and starting structure were taken from a separate search of ours in VASP, among several structures.", "It was relaxed in r²SCAN in supercells of 84 and 210 sites, and from r²SCAN's structure in HSE06 and in PBEsol in 84, each at that method's own lattice constants. Its distances and stretching constants are given for the large supercell in r²SCAN, and for the small one in the other two.", "In each of those, force constants were calculated for the guest and its first neighbours, and for any far-moved or spin-bearing atoms and their neighbours, by moves of ±0.02 Å, with symmetry used for equivalent atoms. In r²SCAN's small supercell that was done for the nearest 17 atoms, out to about the second neighbours, and every method takes the outer ones' part from there. HSE06 and PBEsol take the change from the small supercell to the large one from r²SCAN. Further out, to about 9 Å, the change in the force constants comes from the defect's strain and the pure crystal's third-order constants.", "Each phonon's rate of scattering is the T-matrix's, which holds to all orders for one defect in an endless crystal (after Mingo and others, 2010). It's averaged over the defect's orientations, multiplied by the concentration, and added to the phonon's other rates. A rate that is given for a frequency is a weighted mean over the phonons within about 12% of it, each scaled to it as the fourth power (or within about 20% and as the square, for the pure crystal's). So near a sharp resonance it can be far from the rate at that very frequency. Mass and bonds interfere, so their separate parts don't add up to the whole. A resonance here is a frequency at which one scattering channel's phase shift rises through an odd multiple of π/2, where that channel scatters as strongly as it can. It may be sharp or very broad, and is counted only if the shift goes on by at least 0.1π before it falls back. The shifts are found with the crystal's spectrum smoothed over about 0.2% of its highest frequency, so a resonance that needs a sharper feature of that spectrum, such as a flat band's edge, isn't counted. In 200 tests on coarser grids of frequencies and wavevectors, 96% gave the same result within 3%. In the others the lowest resonance moved by up to 60%, or was found on only one grid.", "The pure crystal was relaxed in each method, at 0 K and with no thermal expansion. HSE06's was relaxed in r²SCAN with the hybrid's change in the forces and stress added, as found in a supercell of 84 atoms.", "Its harmonic force constants come from moving each atom by ±0.02 Å, in r²SCAN in a supercell of 210 atoms. HSE06's and PBEsol's are those, plus the method's own difference from r²SCAN in 84 atoms. Each supercell has one k-point, away from Γ, and a cutoff of 420 eV. The dipoles' long-range part has VASP's Born charges in PBEsol, and the electronic permittivity in r²SCAN from our DFT code. It's multiplied by 1.01 in HSE06 and 0.93 in PBEsol, as fitted to their distant force constants.", "Its third- and fourth-order constants were fitted to the forces in small, randomly shaken supercells, in r²SCAN and in PBEsol. HSE06 has no fit of its own. It takes r²SCAN's, with the third order multiplied by 1.01, the ratio of the two methods' cubic forces in one shaken supercell.", "The conductivity is the lattice's alone, with three-phonon, four-phonon and natural isotope scattering, and is a mean over directions unless one is named. Relaxation times were summed over a mesh of 1,701 wavevectors, except in the three lowest branches, which our own script summed over 6,000 distinct ones that crowd towards Γ. There the three- and four-phonon rates are interpolated, with the three-phonon ones near Γ calculated on meshes two and four times as fine. For longer waves than were calculated, both are taken to fall as the square of the frequency. What the full solution of the Boltzmann equation adds to the relaxation times' result was taken from a mesh of 275 wavevectors, and the tunnelling between branches was added."], "known_error": "This method missed our pass mark against measurements at 300 K. For 11 impurities that give few free carriers, r²SCAN's added thermal resistivity is typically off by a factor of 1.6, either way, where the mark was 1.5. The worst three are off by 2.5 to 3, and the conductivity itself typically by 22%. Of 21 pairs of their samples that differ clearly, 15 are in the right order. A twelfth impurity gave no result. The change in the force constants is cut off beyond the nearest atoms, in every method alike. Against r²SCAN's own forces for a frozen sound wave, on ten dopants, that put the bonds' part of the scattering off by about 10% in the middle of the acoustic band, and by a typical factor of 1.5 (2.7 at worst) at the lowest frequencies tested, either way. Against published calculations of 12 defects, r²SCAN's added resistivity is within 40% for nine. For three shallow dopants it's about two to four times smaller than theirs, which we haven't explained."}, "results": {"r²SCAN": {"mean_conductivity_at_300_K_W_per_m_K": {"pure": 208, "1e17 per cm³": 207, "1e18 per cm³": 197, "1e19 per cm³": 151, "1e20 per cm³": 73.4, "1e21 per cm³": 27.9}, "defects_per_cm3_that_lower_it_by": {"a tenth": 2.2e+18, "half": 4e+19}, "with_1e20_defects_per_cm3": {"fall_at_300_K_percent": 65, "added_thermal_resistivity_at_300_K_m_K_per_kW": 8.8, "conductivity_at_300_K_with_part_of_the_scattering_W_per_m_K": {"the change of mass alone": 89.7, "the change of the bonds alone": 124}, "other_conductivities_W_per_m_K": {"across c, at 300 K": {"pure": 143, "with_defects": 56.7}, "along c, at 300 K": {"pure": 337, "with_defects": 107}, "at 200 K": {"pure": 395, "with_defects": 103}, "at 400 K": {"pure": 137, "with_defects": 58.7}, "at 600 K": {"pure": 80.8, "with_defects": 43.0}, "with boundaries that limit free paths to 20 nm, at 300 K": {"pure": 25.1, "with_defects": 17.1}, "with boundaries that limit free paths to 100 nm, at 300 K": {"pure": 66.8, "with_defects": 29.9}, "with boundaries that limit free paths to 1000 nm, at 300 K": {"pure": 143, "with_defects": 44.0}}, "below_which_half_of_the_heat_is_carried_by_relaxation_times_at_300_K": {"frequency_THz": {"pure": 5.0}, "free_path_nm": {"pure": 260}}, "mean_scattering_rates_of_phonons_at_300_K_per_ns": {"2 THz": {"by_the_defects": 3.5, "by_their_mass_alone": 1.8, "by_their_bonds_alone": 0.43, "in_the_pure_crystal": 5.8}, "3 THz": {"by_the_defects": 80, "by_their_mass_alone": 17, "by_their_bonds_alone": 6.0, "in_the_pure_crystal": 13}, "4 THz": {"by_the_defects": 400, "by_their_mass_alone": 68, "by_their_bonds_alone": 10, "in_the_pure_crystal": 17}, "6 THz": {"by_the_defects": 120, "by_their_mass_alone": 190, "by_their_bonds_alone": 85, "in_the_pure_crystal": 37}, "8 THz": {"by_the_defects": 150, "by_their_mass_alone": 90, "by_their_bonds_alone": 130, "in_the_pure_crystal": 52}, "12 THz": {"by_the_defects": 120, "by_their_mass_alone": 66, "by_their_bonds_alone": 97, "in_the_pure_crystal": 86}}}, "lowest_resonance": {"frequency_THz": 4.0}, "the_guest's_neighbours": [{"to": "3 N", "distance_Å": 1.97, "stretching_constant_eV_per_Å2": 18.2}, {"to": "1 N", "distance_Å": 1.98, "stretching_constant_eV_per_Å2": 16.8}], "Si's_neighbours_in_the_pure_crystal": [{"to": "4 N", "distance_Å": 1.73, "stretching_constant_eV_per_Å2": 15.8}], "principal_stiffnesses_against_moving_that_atom_alone_eV_per_Å2": {"Sn": [27.4, 32.1, 37.3], "Si in the pure crystal": [33.6, 36.5, 38.8]}}, "HSE06": {"mean_conductivity_at_300_K_W_per_m_K": {"pure": 207, "1e17 per cm³": 206, "1e18 per cm³": 197, "1e19 per cm³": 152, "1e20 per cm³": 73.9, "1e21 per cm³": 28.0}, "defects_per_cm3_that_lower_it_by": {"a tenth": 2.3e+18, "half": 4.1e+19}, "with_1e20_defects_per_cm3": {"fall_at_300_K_percent": 64, "added_thermal_resistivity_at_300_K_m_K_per_kW": 8.7, "conductivity_at_300_K_with_part_of_the_scattering_W_per_m_K": {"the change of mass alone": 89.6, "the change of the bonds alone": 126}, "other_conductivities_W_per_m_K": {"across c, at 300 K": {"pure": 143, "with_defects": 57.2}, "along c, at 300 K": {"pure": 336, "with_defects": 107}, "at 200 K": {"pure": 391, "with_defects": 103}, "at 400 K": {"pure": 137, "with_defects": 59.3}, "at 600 K": {"pure": 81.0, "with_defects": 43.5}, "with boundaries that limit free paths to 20 nm, at 300 K": {"pure": 25.3, "with_defects": 17.3}, "with boundaries that limit free paths to 100 nm, at 300 K": {"pure": 67.2, "with_defects": 30.4}, "with boundaries that limit free paths to 1000 nm, at 300 K": {"pure": 143, "with_defects": 44.6}}, "below_which_half_of_the_heat_is_carried_by_relaxation_times_at_300_K": {"frequency_THz": {"pure": 5.0}, "free_path_nm": {"pure": 260}}, "mean_scattering_rates_of_phonons_at_300_K_per_ns": {"2 THz": {"by_the_defects": 3.4, "by_their_mass_alone": 1.8, "by_their_bonds_alone": 0.38, "in_the_pure_crystal": 6.0}, "3 THz": {"by_the_defects": 75, "by_their_mass_alone": 17, "by_their_bonds_alone": 5.3, "in_the_pure_crystal": 13}, "4 THz": {"by_the_defects": 390, "by_their_mass_alone": 68, "by_their_bonds_alone": 9.2, "in_the_pure_crystal": 17}, "6 THz": {"by_the_defects": 130, "by_their_mass_alone": 190, "by_their_bonds_alone": 77, "in_the_pure_crystal": 37}, "8 THz": {"by_the_defects": 140, "by_their_mass_alone": 90, "by_their_bonds_alone": 130, "in_the_pure_crystal": 53}, "12 THz": {"by_the_defects": 120, "by_their_mass_alone": 66, "by_their_bonds_alone": 96, "in_the_pure_crystal": 86}}}, "lowest_resonance": {"frequency_THz": 4.1}, "the_guest's_neighbours": [{"to": "3 N", "distance_Å": 1.96, "stretching_constant_eV_per_Å2": 18.4}, {"to": "1 N", "distance_Å": 1.98, "stretching_constant_eV_per_Å2": 17.0}], "Si's_neighbours_in_the_pure_crystal": [{"to": "4 N", "distance_Å": 1.73, "stretching_constant_eV_per_Å2": 16.1}], "principal_stiffnesses_against_moving_that_atom_alone_eV_per_Å2": {"Sn": [27.7, 32.5, 37.6], "Si in the pure crystal": [33.9, 37.0, 39.3]}}, "PBEsol": {"mean_conductivity_at_300_K_W_per_m_K": {"pure": 165, "1e17 per cm³": 164, "1e18 per cm³": 157, "1e19 per cm³": 124, "1e20 per cm³": 61.6, "1e21 per cm³": 23.4}, "defects_per_cm3_that_lower_it_by": {"a tenth": 2.6e+18, "half": 4.6e+19}, "with_1e20_defects_per_cm3": {"fall_at_300_K_percent": 63, "added_thermal_resistivity_at_300_K_m_K_per_kW": 10, "conductivity_at_300_K_with_part_of_the_scattering_W_per_m_K": {"the change of mass alone": 75.9, "the change of the bonds alone": 101}, "other_conductivities_W_per_m_K": {"across c, at 300 K": {"pure": 113, "with_defects": 47.3}, "along c, at 300 K": {"pure": 267, "with_defects": 90.3}, "at 200 K": {"pure": 306, "with_defects": 84.4}, "at 400 K": {"pure": 110, "with_defects": 49.6}, "at 600 K": {"pure": 65.5, "with_defects": 36.3}, "with boundaries that limit free paths to 20 nm, at 300 K": {"pure": 23.3, "with_defects": 16.0}, "with boundaries that limit free paths to 100 nm, at 300 K": {"pure": 59.0, "with_defects": 27.4}, "with boundaries that limit free paths to 1000 nm, at 300 K": {"pure": 118, "with_defects": 39.5}}, "below_which_half_of_the_heat_is_carried_by_relaxation_times_at_300_K": {"frequency_THz": {"pure": 4.9}, "free_path_nm": {"pure": 210}}, "mean_scattering_rates_of_phonons_at_300_K_per_ns": {"2 THz": {"by_the_defects": 4.9, "by_their_mass_alone": 2.2, "by_their_bonds_alone": 0.59, "in_the_pure_crystal": 7.8}, "3 THz": {"by_the_defects": 100, "by_their_mass_alone": 20, "by_their_bonds_alone": 6.3, "in_the_pure_crystal": 17}, "4 THz": {"by_the_defects": 430, "by_their_mass_alone": 85, "by_their_bonds_alone": 11, "in_the_pure_crystal": 21}, "6 THz": {"by_the_defects": 130, "by_their_mass_alone": 160, "by_their_bonds_alone": 110, "in_the_pure_crystal": 45}, "8 THz": {"by_the_defects": 140, "by_their_mass_alone": 80, "by_their_bonds_alone": 120, "in_the_pure_crystal": 66}, "12 THz": {"by_the_defects": 110, "by_their_mass_alone": 61, "by_their_bonds_alone": 80, "in_the_pure_crystal": 110}}}, "lowest_resonance": {"frequency_THz": 3.8}, "the_guest's_neighbours": [{"to": "3 N", "distance_Å": 1.97, "stretching_constant_eV_per_Å2": 17.3}, {"to": "1 N", "distance_Å": 1.99, "stretching_constant_eV_per_Å2": 15.7}], "Si's_neighbours_in_the_pure_crystal": [{"to": "4 N", "distance_Å": 1.74, "stretching_constant_eV_per_Å2": 15.6}], "principal_stiffnesses_against_moving_that_atom_alone_eV_per_Å2": {"Sn": [25.2, 30.6, 35.1], "Si in the pure crystal": [31.8, 35.1, 37.2]}}}, "agreement": "At 300 K, 1e20 of these defects per cm³ lower the mean conductivity by 65% in r²SCAN, 64% in HSE06 and 63% in PBEsol. So the methods agree closely on the added resistivity, whose largest value is 1.17 times the smallest. Beside that of the Si that it replaces, the guest's mean stiffness is 11% lower in r²SCAN, 11% lower in HSE06 and 13% lower in PBEsol. In every method the change of mass alone scatters more than that of the bonds. The lowest resonance is at 4.0 THz in r²SCAN, 4.1 THz in HSE06 and 3.8 THz in PBEsol.", "structure": {"host": {"cell_in_Å": {"r²SCAN": {"a": 7.605, "c": 2.906}, "HSE06": {"a": 7.598, "c": 2.902}, "PBEsol": {"a": 7.626, "c": 2.911}}, "sites_in_r²SCAN": [["Si", "6h", 0.1754, 0.406, 0.25], ["N", "2c", 0.3333, 0.6667, 0.25], ["N", "6h", 0.3303, 0.299, 0.25]], "starting_structure": "a measured one from the Crystallography Open Database"}, "the_guest's_place_in_r²SCAN_as_fractions_of_the_cell": [0.167, 0.41, 0.25], "nearby_atoms_in_r²SCAN_in_Å_from_the_guest_with_x_along_a_and_y_in_the_plane_of_a_and_b": [["Sn", 0.0, 0.0, 0.0], ["N", 0.32, 1.94, 0.0], ["N", -0.84, -0.6, 1.67], ["N", -0.84, -0.6, -1.67], ["N", 1.82, -0.8, 0.0], ["N", -2.45, 1.67, 0.0], ["Si", 0.07, -0.05, -2.99], ["Si", 0.07, -0.05, 2.99], ["Si", -1.12, 2.82, 0.0], ["Si", -2.22, -1.59, 1.5], ["Si", -2.22, -1.59, -1.5], ["Si", 1.94, 2.46, 0.0], ["Si", 2.55, -1.2, 1.48], ["Si", 2.55, -1.2, -1.48], ["N", -2.12, -2.48, 0.0], ["N", 0.28, 1.67, -2.9], ["N", 0.28, 1.67, 2.9]]}, "notes": {"on all the methods": ["These values are for this defect alone, spread at random, with no clusters or precipitates. The higher concentrations may be far more than the crystal can dissolve.", "In r²SCAN the defect has less symmetry in the small supercell than in the large one. So where HSE06 and PBEsol split neighbours or stiffnesses that are alike in r²SCAN, that's probably their small supercell's doing.", "Spin–orbit coupling is left out.", "In r²SCAN, the added resistivity at 1e20 per cm³ changes by 1.4% without the finest mesh of wavevectors, by relaxation times, and by under 0.1% if the second neighbours' own force constants come from the strain alone.", "Our conductivity of pure β-Si3N4 is about twice the measured one in r²SCAN and HSE06, and 1.5 times in PBEsol. Li and others (1999) found 69 W/(m K) across c and 180 along it, in single grains of a ceramic, and Tatsumi, Togo and Tanaka (arXiv:1612.08480), who quote that, calculated nearly the same. We haven't explained the gap, though fresh force constants in PBEsol gave our own value again within 5%. So our conductivities, and the shares by which defects lower them, may be much too high.", "The pure crystal's own force constants and scattering rates were calculated once beforehand, in 600 core-hours, which the runs below leave out."]}, "run_times": ["r²SCAN relaxation in VASP (84 atoms): 248 s on 16 vCPUs (Intel Xeon).", "r²SCAN force constants in VASP, 3 runs (84 atoms): 837 to 2,149 s each on 16 vCPUs (AMD EPYC).", "the change in the force constants, and the supercell's stability, 4 runs: 1 to 2 s each on 4 vCPUs (AMD EPYC, Intel Xeon).", "r²SCAN relaxation in VASP (210 atoms): 1,147 s on 32 vCPUs (AMD EPYC).", "r²SCAN force constants in VASP, 4 runs (210 atoms): 1,314 to 2,147 s each on 32 vCPUs (AMD EPYC).", "the T-matrix, and the Boltzmann equation in phono3py, 3 runs: 147 to 291 s each on 16 vCPUs (AMD EPYC, Intel Xeon).", "the scattering's phase shifts, for any resonances, 3 runs: 64 to 78 s each on 16 vCPUs (AMD EPYC, Intel Xeon).", "HSE06 relaxation in VASP (84 atoms): 414 s on 16 vCPUs (AMD EPYC).", "HSE06 force constants in VASP, 3 runs (84 atoms): 1,124 to 2,138 s each on 16 vCPUs (AMD EPYC).", "PBEsol relaxation in VASP (84 atoms): 147 s on 16 vCPUs (AMD EPYC).", "PBEsol force constants in VASP (84 atoms): 818 s on 16 vCPUs (Intel Xeon)."]}